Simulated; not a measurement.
{"formula": "MgAl4O7", "space_group": "C2/c", "property": "spin–orbit splittings at the band edges", "method": {"name": "r²SCAN with spin–orbit coupling", "program": "dft", "known_error": "In our tests on 11 semiconductors with no atom heavier than tellurium, r²SCAN's split-off energies were typically 5% under the measured ones (in Carrier and Wei, arXiv:cond-mat/0403409), while its gaps are usually too narrow, and its spin splittings have had only one test against measurement (Sakano et al., arXiv:1205.3005)."}, "notes": ["The bands, and so the gap, were made self-consistent with spin–orbit coupling, with no atom moved.", "The crystal has an inversion, which with time reversal keeps every level twofold, so no band's spins are split.", "The remaining notes are on the crystal's structure and ground state.", "The gap in r²SCAN is typically 20 to 30% too narrow, by our tests."], "structure": {"cell": {"a": 12.332, "b": 8.647, "c": 5.272, "beta": 105.94}, "sites": [["Mg", "4e", 0, 0.2132, 0.25], ["Al", "8f", 0.1203, 0.4377, 0.7106], ["Al", "8f", 0.1509, 0.0832, 0.8284], ["O", "4e", 0, 0.4599, 0.25], ["O", "8f", 0.1067, 0.2442, 0.6259], ["O", "8f", 0.1079, 0.0785, 0.12], ["O", "8f", 0.1988, 0.4428, 0.0522]], "relaxed_in": "r²SCAN", "starting_structure": "a guess, made by putting other elements into another crystal's structure, and relaxing or resizing it with learned potentials"}, "values": {"r²SCAN_gap_without_the_coupling_eV": 5.12, "r²SCAN_gap_with_the_coupling_eV": 5.12, "valence_top_at": "Γ", "conduction_bottom_at": "Γ", "valence_spin_splitting_meV": 0, "valence_spin_splitting_coefficient_α_eV_Å": 0, "conduction_spin_splitting_meV": 0, "conduction_spin_splitting_coefficient_α_eV_Å": 0}, "ground_state": {"method": "r²SCAN", "program": "dft", "energy_above_hull_meV_per_atom": 53, "magnetic_order": "none"}, "notes_on_the_results": {"notes": ["Without the coupling, neither edge is a threefold level that lies clear of the other bands, so no split-off energy is given."]}, "run_times": {"this_property": ["r²SCAN+SOC single point with band energies (24 atoms, 36 k-points, with a search for the band edges): 2.4 min on 16 vCPUs (Intel Xeon)."]}}